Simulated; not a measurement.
{"step": "CHNH2* → NH2* + CH*", "face": "Mo₅Si₃(110)", "about": "Part of a network of reactions for the thermal atomic layer deposition of Mo5Si3 on itself. The slab was cut from the crystal at rev-vdW-DF2's lattice (a = 9.661, c = 4.905 Å), and is 6.8 Å thick, with its lowest 39% of atoms held and Si outermost. In rev-vdW-DF2 it had the lowest surface energy of 18 endings of 3 low-index faces that aren't polar, each in its smallest cell, at chemical potentials midway between those of the film's equilibria with its two neighbouring solids. In rev-vdW-DF2's tests of this slab with Cl, CO and an adatom, a finer k-mesh than the energies' moved an energy of adsorption by up to 0.01 eV (0.7%), a wider cell (where the site was the same) by 0.010 eV (0.5%), and more held layers by 0.11 eV (5.8%), where the percentages are of those energies' mean size.", "method": "Plane-wave PAW DFT in our DFT code. rev-vdW-DF2 made the structures and vibrations, from starts that learned potentials proposed, and r²SCAN+rVV10, optB88-vdW and RPBE are single points on those structures. optB88-vdW is close kin to rev-vdW-DF2, so their agreement shows little, and RPBE has no dispersion, so it binds large fragments too weakly. A star marks what is adsorbed. Each fragment is alone in its cell on a clean face, where a film that grows is crowded and rough. Energies are electronic, with no zero-point energy unless they say so. The slab is Mo30Si24, with its lowest 21 atoms held, in a cell of 1.01 nm² by 22.5 Å, with a dipole correction. Its k-mesh is 2×2 shifted for structures and 3×3 for energies, which are extrapolated from a Gaussian smearing of 0.2 eV. Each energy had a search for lower electronic states. rev-vdW-DF2's also tested for a magnet, and the other methods have spin only where it found one. Wavenumbers are with the slab held still, so by the reduced mass the stretch of a bond to one of its atoms is too low, by up to about half where that atom is much the lighter. Reactants and products are each at their lowest found, and apart, from runs that aren't among those timed here. Atoms count as bonded within 1.22 times the sum of their covalent radii plus 0.1 Å, and hollows of different stacking aren't told apart.", "search": "The learned potential PET-MAD began 18 scans and 40 guesses with the bonds half made, and refined the lowest, which it also tried at 24 other places. Another learned potential climbed from 32 copies of the lowest tops. DFT tried 2 of the lowest paths, and a lower one may exist. Moves between sites and conformers are taken to be faster than the step. One calculator jumped between all these structures, which is the likely cause of any warning on its trajectory's energy.", "known_errors": ["Against 15 barriers of small molecules on Ru, Rh, Ir and NiAl, derived from measurements (three are those of functionals that match molecular beams, one of them RPBE), the mean absolute error was 0.41 eV (46% of the mean size) in rev-vdW-DF2, 0.50 (55%) in r²SCAN+rVV10, 0.35 (39%) in optB88-vdW and 0.16 (18%) in RPBE. On average rev-vdW-DF2 put the 7 from the gas 0.56 eV (77%) too low, the 5 splittings on the surface 0.29 eV (31%) too low and the 3 recombinations 0.28 eV (22%) too high. In rev-vdW-DF2, 29 differences between them of over 0.2 eV (0.87 on average) were 58% off, and 86% had the right sign. So rev-vdW-DF2 missed our pass mark (0.2 eV and 25%, with differences under 50% off and 85% right in sign). RPBE met it. Trends between faces are barely tested. No measured case had a halogen, a precursor or a large ligand, or was on Mo or a silicide.", "A random 162 steps were searched again on PET-MAD alone, about three times as hard and from another seed. In rev-vdW-DF2 its top was over 0.1 eV lower (about 14% of a typical barrier) in 24, and that much higher in 11. Only 10 of the lower ones were converged saddles that lead to the products, and those were at most 0.5 eV lower.", "As a test of the program alone, VASP made r²SCAN+rVV10 single points on the same structures for 1099 steps of smaller fragments without spin. Its barriers differed from our DFT code's by a mean 0.004 eV (0.6% of their mean size), and by at most 0.03."], "outcome": "The top is a saddle that was converged on DFT's forces, with a negative curvature along its mode. DFT relaxations from its two sides gave the structures before and after it. Those could stop at 0.05 eV/Å, so either may be a shelf and no true minimum.", "top_above_the_reactants_eV": {"rev-vdW-DF2": 0.78, "r²SCAN+rVV10": 0.86, "optB88-vdW": 0.73, "RPBE": 0.87, "range": "0.14 eV, 17% of their mean size (0.13 eV without RPBE)"}, "reaction_energy_eV": {"rev-vdW-DF2": -1.07, "r²SCAN+rVV10": -1.1, "optB88-vdW": -1.1, "RPBE": -0.99, "range": "0.11 eV, 10% of their mean size (0.03 eV without RPBE)", "signs": "agree"}, "rates": {"about": "By transition-state theory, at kT/h over the highest in free energy of the top and the two sides, with no tunnelling, diffusion or count of equivalent paths. Where two fragments meet, a constant is per site, and is to be multiplied by both coverages. The adsorbate's atoms vibrate harmonically on a rigid slab, with imaginary modes and those under 50 cm⁻¹ raised to that, which understates the entropy of what is loosely bound.", "°C": [200, 300, 400], "forward": {"rev-vdW-DF2_zero_point_change_to_the_top_eV": -0.14, "rev-vdW-DF2_prefactor_over_the_top_at_300_°C_per_s": "2.5e+13", "log10_rate_constant_per_s": {"rev-vdW-DF2": [6.5, 7.8, 8.7], "r²SCAN+rVV10": [5.7, 7.1, 8.2], "optB88-vdW": [7.0, 8.2, 9.1], "RPBE": [5.5, 7.0, 8.0], "range": [1.5, 1.2, 1.1], "range_without_RPBE": [1.3, 1.1, 0.9]}}, "backward": {"rev-vdW-DF2_zero_point_change_to_the_top_eV": -0.05, "rev-vdW-DF2_prefactor_over_the_top_at_300_°C_per_s": "1.7e+13", "log10_rate_constant_per_s": {"rev-vdW-DF2": [-5.9, -2.5, -0.1], "r²SCAN+rVV10": [-7.1, -3.5, -1.0], "optB88-vdW": [-5.8, -2.4, 0.0], "RPBE": [-6.1, -2.7, -0.2], "range": [1.3, 1.1, 1.0], "range_without_RPBE": [1.3, 1.1, 1.0]}}}, "in_rev-vdW-DF2": {"apart": {"CHNH2*": "C to 2 Si; N to 1 Mo", "CH*": "C to 2 Mo and 1 Si", "NH2*": "N to 2 Mo"}, "along_the_path": {"before": {"eV_against_the_top_on_the_structures_mesh": -0.76, "parting_C1–N3_Å": 1.5, "bonded": "C to 2 Mo; N to 1 Si"}, "top": {"eV_against_the_top_on_the_structures_mesh": 0.0, "parting_C1–N3_Å": 2.24, "bonded": "C to 2 Mo; N to 1 Si"}, "after": {"eV_against_the_top_on_the_structures_mesh": -1.06, "parting_C1–N3_Å": 4.49, "bonded": "C to 2 Mo and 1 Si; N to 2 Mo and 1 Si"}}, "at_the_top": {"bonds_to_the_slab_Å": {"C1–Mo(s)": [2.04, 2.04], "N3–Si(s)": [1.81]}, "own_bonds_Å": {"C1–H2": 1.1, "N3–H4": 1.03, "N3–H5": 1.03}, "bader_charge_e": -1.18, "bader_charges_e": {"C1": -0.64, "H2": 0.07, "N3": -1.34, "H4": 0.36, "H5": 0.36}, "work_function_eV": {"clean": 4.92, "with_it": 4.51}, "d_band_centre_of_the_bonded_atoms_when_clean_eV": -0.32, "largest_move_of_a_slab_atom_Å": 0.26, "wavenumbers_cm-1": "306i 166 184 320 473 514 604 637 665 808 818 1480 3036 3319 3427", "structure_Å": "C1 0.00 0.00 0.59; H2 0.14 -0.14 1.67; N3 -1.61 1.50 0.97; H4 -1.25 2.31 1.49; H5 -2.39 1.07 1.49; Mo(s) 1.00 0.94 -0.91; Mo(s) -0.87 -1.07 -0.91; Si(s) -1.95 1.81 -0.78"}}, "run_times": ["a search for a fragment's poses with the learned potential PET-MAD (59 atoms): 116 s on 16 vCPUs (Intel Xeon).", "a search for a step's saddles with the learned potential PET-MAD (59 atoms): 782 s on 16 vCPUs (Intel Xeon).", "rev-vdW-DF2 search for a saddle and its ends in our DFT code, with the learned potential PET-MAD choosing the steps (59 atoms): 679 s on 16 vCPUs (AMD EPYC).", "rev-vdW-DF2 relaxation of a slab in our DFT code (54 atoms): 20 s on 16 vCPUs (AMD EPYC).", "rev-vdW-DF2 single point on a slab in our DFT code, with a search for lower electronic states, 3 runs (54 to 59 atoms): 14 to 134 s each on 16 vCPUs (AMD EPYC, Intel Xeon).", "r²SCAN+rVV10 single point on a slab in our DFT code, with a search for lower electronic states, 2 runs (54 to 59 atoms): 105 to 150 s each on 16 vCPUs (Intel Xeon).", "optB88-vdW single point on a slab in our DFT code, with a search for lower electronic states, 2 runs (54 to 59 atoms): 19 to 28 s each on 16 vCPUs (AMD EPYC).", "RPBE single point on a slab in our DFT code, with a search for lower electronic states, 2 runs (54 to 59 atoms): 16 to 22 s each on 16 vCPUs (AMD EPYC).", "searches for saddles and their ends with a learned potential, and not DFT (59 atoms): 16 s on one shared H100.", "rev-vdW-DF2 force constants of an adsorbate by finite differences in our DFT code (59 atoms): 675 s on 16 vCPUs (Intel Xeon)."]}